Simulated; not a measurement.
{"formula": "MgHf2Ti", "space_group": "P4/mmm", "property": "relaxed structure and formation energy", "method": {"name": "r²SCAN", "program": "dft", "known_error": "On alloys and other crystals with few anions or none in our tests, it missed measured formation enthalpies by 0.05 eV per atom and volumes by 1.5% on average. Its competing phases and elements may have used any of our builds. Put on one zero, their energies agreed within 0.13 meV per atom in nine of ten, but about one magnetic run in fifty ended in another state."}, "notes": ["A learned potential took the relaxation's first steps, and DFT finished it. No distortion of lower symmetry was looked for, except any that an order of spins or orbitals brings, so the crystal may be unstable against one.", "The values with spin–orbit coupling rest on a further run, with no atom moved. All the others leave it out.", "The hull is built from a list of measured and predicted phases of these elements, in the same method. Most of those were relaxed by a learned potential and then loosely by DFT, which in a few left the potential's cell as it was.", "In our tests the cohesive energies of 22 transition metals missed by 0.4 eV per atom on average, and a compound carries its elements' errors in proportion.", "The states at the Fermi level are averaged over about 0.1 eV.", "The formation energy is relative to hcp Mg, hcp Hf and ω-Ti (lower in r²SCAN than its usual form).", "Our list of phases has no other structure of this formula, so none was compared."], "values": {"formation_energy_eV_per_atom": 0.054, "energy_above_hull_meV_per_atom": 65, "cohesive_energy_eV_per_atom": 4.73, "band_gap_eV": 0.0, "states_at_fermi_level_per_eV_per_atom": 0.94, "unenhanced_sommerfeld_coefficient_mJ_per_K2_per_mol_of_atoms": 2.21, "density_g_per_cm3": 8.47, "volume_Å3_per_atom": 21.04, "magnetic_order": "none", "formation_energy_with_spin_orbit_eV_per_atom": 0.055, "band_gap_with_spin_orbit_eV": 0.0, "states_at_fermi_level_with_spin_orbit_per_eV_per_atom": 0.91, "dimensions_of_bonding": 3, "is_polar": false, "nearest_neighbours_Å": {"Hf–Ti": 2.98, "Mg–Mg": 3.01}, "neighbours": {"Mg": "4 Mg at 3.01 Å and 8 Hf at 3.33 Å [cuboctahedron]", "Hf": "4 Ti at 2.98 Å, 4 Hf at 3.01 Å and 4 Mg at 3.33 Å [cuboctahedron]", "Ti": "8 Hf at 2.98 Å and 4 Ti at 3.01 Å [cuboctahedron]"}, "lowest_mixture_of_other_formulas": [{"formula": "MgHf", "space_group": "P4/nmm", "share_of_atoms": 0.5, "formation_energy_eV_per_atom": -0.007, "structure_is_from": "Alexandria"}, {"formula": "HfTi2", "space_group": "P6/mmm", "share_of_atoms": 0.375, "formation_energy_eV_per_atom": -0.017, "structure_is_from": "OQMD"}, {"formula": "Hf", "share_of_atoms": 0.125}], "energy_above_that_mixture_meV_per_atom": 65}, "structure": {"cell": {"a": 3.011, "c": 9.281}, "sites": [["Mg", "1a", 0, 0, 0], ["Hf", "2h", 0.5, 0.5, 0.2761], ["Ti", "1b", 0, 0, 0.5]], "relaxed_in": "r²SCAN", "before_relaxation": {"source": "a calculated one from the Alexandria database", "space_group": "P4/mmm", "cell": {"a": 3.03, "c": 9.189}, "sites": [["Mg", "1a", 0, 0, 0], ["Hf", "2h", 0.5, 0.5, 0.2758], ["Ti", "1b", 0, 0, 0.5]]}}, "notes_on_the_results": {"notes": ["No lower state came from starting with parallel or opposed spins."]}, "run_times": {"relaxation_and_ground_state": ["The learned potential PET-MAD, first guess at the structure, which DFT may not use (4 atoms): 12 s on 4 vCPUs (AMD EPYC).", "r²SCAN single point, 12 runs: from 5 s (4 atoms, 384 k-points, light settings) to 22 s (8 atoms, 200 k-points, spin-polarised, light settings) on 4 vCPUs, summing to 2.4 min.", "r²SCAN relaxation (4 atoms, 432 k-points, 7 steps): 21 s on 4 vCPUs (AMD EPYC).", "r²SCAN relaxation (4 atoms, 2,420 k-points, 5 steps): 9 s on 16 vCPUs (AMD EPYC).", "r²SCAN single point with band energies (4 atoms, 486 k-points, bands at 247 k-points): 17 s on 4 vCPUs (AMD EPYC).", "r²SCAN single point with density of states (4 atoms, 1,600 k-points): 18 s on 4 vCPUs (AMD EPYC).", "r²SCAN+SOC single point with density of states (4 atoms, 1,600 k-points): 21 s on 16 vCPUs (AMD EPYC).", "Together these used 22 vCPU-minutes."]}}